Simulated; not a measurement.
{"formula": "Sr2InTaO6", "space_group": "I4/m", "property": "doping limits", "method": {"name": "r²SCAN supercells of the charged native defects, at one k-point, corrected for their size, and set against HSE06's band edges", "program": "VASP 6.6.1, with our DFT code for the band edges and the permittivity, and pydefect 0.10.1 for the correction", "known_error": "Where two crystals' limits differed by 0.75 eV or more, the one with the lower value had reached the higher measured carrier density in 26 of 26 p-type pairs, mostly against three oxides, and 36 of 47 n-type ones, and in wide gaps the limits can be too hopeful by 0.7 eV or more."}, "notes": ["The limits are from vacancies of Sr, In, Ta and O; interstitial Sr, In, Ta and O; the antisites O on Sr, O on Ta, O on In, Sr on O, Ta on O, Ta on Sr, Ta on In, In on O, In on Sr, Sr on Ta, Sr on In and In on Ta. Net charges are in brackets, with any spin. With its electrons paired, each is taken at its usual charges, or, if it has none, at growing charges of both signs, up to one that is too great for it, and beyond 4 only as far as its ions' full charges lead. Unpaired electrons are tried where one of those states has a level for them. A listed state needn't be the defect's stable one anywhere in the gap, and at a high charge may include carriers that the host traps beside it. The supercell has 60 atoms, and its images lie 9.9 Å apart. There, at one mean-value k-point, away from Γ, VASP relaxed 141 defect structures with PBEsol, and then, with r²SCAN, each defect's best at each charge that it held. A relaxation stops, often at its first step in the second functional, once it is predicted to gain under 4 meV more in the first or 8 meV in the second, and that gain is counted. One that runs out of steps may have up to 50 meV left. The size correction (after Kumagai and Oba) uses a static permittivity of 20 to 28 by axis.", "A limit is the Fermi level at which the first of these native defects costs nothing, and says nothing of whether a dopant dissolves or is shallow.", "The remaining notes are on the crystal's structure and ground state.", "A real form can lie above another if it is made at high pressure or temperature. DFT can also misrank two forms, as r²SCAN puts rutile above anatase, and hcp Co above bcc.", "In a wide-gap oxide of Ti, V, Nb, Ta, Mo or W, the gap in r²SCAN is typically 0 to 15% below the measured edge of absorption, by our tests."], "caution": "Some of these results are doubtful; see the notes after them.", "values": {"host_band_gap_eV": 5.9, "p_type_limit_above_valence_band_eV": 1.91, "n_type_limit_below_conduction_band_eV": 1.7, "growth_for_these_limits": "the best for each doping"}, "structure": {"cell": {"a": 5.707, "c": 8.248}, "sites": [["Sr", "4d", 0, 0.5, 0.25], ["In", "2a", 0, 0, 0], ["Ta", "2b", 0, 0, 0.5], ["O", "4e", 0, 0, 0.2596], ["O", "8h", 0.2063, 0.3144, 0]], "relaxed_in": "r²SCAN", "starting_structure": "a calculated one from the Materials Project"}, "ground_state": {"method": "r²SCAN", "program": "our DFT code", "energy_above_hull_meV_per_atom": 7, "magnetic_order": "none"}, "notes_on_the_results": {"notes": ["The perfect crystal gains by a distortion that a defect or a carrier set off in another calculation, so it is probably unstable at 0 K, and these numbers are for the undistorted form.", "Aligned by the mean electrostatic potential, HSE06's valence-band top lies 0.75 eV below r²SCAN's, and its conduction-band bottom 0.31 eV above r²SCAN's, whose gap is 4.84 eV with the supercell's settings. These values leave out spin–orbit coupling, which narrows the ground state's gap by 0.04 eV. HSE06 can make a gap this wide too narrow, and both limits too hopeful. In our tests the limits were up to 0.7 eV too hopeful in main-group oxides and nitrides, and the gaps fell shortest in salts, while those of titanates and a tantalate were about right. The chemical potentials are bounded by the crystal's competing phases, calculated in our DFT code with r²SCAN at 0 K, and by O₂ at 1000 K and 1 bar, with free energies from CODATA and the NIST-JANAF tables. Any lower form of its own formula is ignored.", "p-type limit: 1.91 eV, counted from the valence-band top into the gap. With the Fermi level there, Ta on In (2+) costs nothing. This is in the growth that favours p-type doping most, with chemical potentials, counted from the elements at 0 K, of −4.85 eV for Sr, −3.22 eV for In, −10.17 eV for Ta and −1.10 eV for O, in equilibrium with O₂ gas at 1000 K and 1 bar, solid SrIn₂O₄ from the Materials Project and solid SrO from the Materials Project.", "In that growth, with the Fermi level at the valence-band top, the formation energies, in the order in which the donors would pin it, are −3.83 eV for Ta on In (2+), −2.40 eV for the O vacancy (2+), −2.06 eV for In on O (5+), −1.00 eV for Ta on Sr (3+), −1.52 eV for Ta on O (7+), −0.08 eV for interstitial Ta (5+), 0.14 eV for interstitial In (3+), 0.30 eV for Ta on O (6+, spin 1/2), 0.12 eV for In on Sr (+), 1.05 eV for In on O (4+, spin 1/2), 3.28 eV for Ta on O (5+), 2.03 eV for In on O (3+), 2.77 eV for interstitial Ta (4+, spin 1/2), 3.22 eV for O on Ta (4+, spin 1/2), 1.76 eV for interstitial Sr (2+), 0.94 eV for the O vacancy (+, spin 1/2), 3.00 eV for Sr on O (3+, spin 1/2), 3.15 eV for O on In (3+), 1.07 eV for Ta on In (+, spin 1/2), 3.96 eV for O on Ta (3+), 3.10 eV for Ta on Sr (2+, spin 1/2), 6.29 eV for Ta on O (4+, spin 1/2), 3.64 eV for interstitial In (2+, spin 1/2), 3.70 eV for O on In (2+, spin 1/2), 4.64 eV for O on Ta (2+, spin 1/2), 5.85 eV for In on O (2+, spin 1/2), 9.19 eV for Ta on O (3+), 6.22 eV for Sr on O (2+), 5.36 eV for O on In (+, spin 1), 13.11 eV for Ta on O (2+, spin 1/2), 6.80 eV for interstitial In (+), 7.52 eV for O on Ta (+, spin 1), 9.30 eV for In on O (+) and 17.25 eV for Ta on O (+, spin 1). For interstitial Sr (+), Sr on O (4+), Sr on O (+), a lower form of In on O (5+), a lower form of In on O (2+, spin 1/2) and a lower form of In on O (4+, spin 1/2) there is only a rough estimate from PBEsol, by which each would pin the Fermi level later. Ta on In (2+) has 6 O at 2.00 Å, where In had 6 O at 2.14 Å.", "n-type limit: 1.70 eV, counted from the conduction-band bottom into the gap. With the Fermi level there, the In vacancy (3−) costs nothing. This is in the growth that favours n-type doping most, with chemical potentials, counted from the elements at 0 K, of −2.72 eV for Sr, 0.00 eV for In, −3.76 eV for Ta and −3.42 eV for O, in equilibrium with elemental In, solid Sr₄Ta₂O₉ from Alexandria and solid Sr₅Ta₄O₁₅ from the Materials Project.", "In that growth, with the Fermi level at the conduction-band bottom, the formation energies, in the order in which the acceptors would pin it, are −5.11 eV for the In vacancy (3−), −3.18 eV for In on Ta (2−), −1.56 eV for Sr on In (−), −2.94 eV for the Sr vacancy (2−), −4.49 eV for O on Sr (4−), −1.96 eV for interstitial O (2−), −2.73 eV for Sr on Ta (3−), −1.68 eV for O on Sr (3−, spin 1/2), −0.67 eV for In on Sr (2−, spin 1/2), −0.49 eV for the In vacancy (2−, spin 1/2), −0.13 eV for In on Sr (−), 0.02 eV for O on In (3−), 1.42 eV for O on Sr (2−), 1.50 eV for Sr on Ta (2−, spin 1/2), 1.26 eV for interstitial O (−, spin 1/2), 1.58 eV for In on Ta (−, spin 1/2), 3.38 eV for O on In (2−, spin 1/2), 5.15 eV for In on O (3−), 5.60 eV for O on Ta (3−), 5.68 eV for In on O (2−, spin 1/2), 9.08 eV for O on Ta (2−, spin 1/2), 6.48 eV for In on O (−), 7.04 eV for O on Sr (−, spin 1/2), 7.67 eV for O on In (−) and 13.16 eV for O on Ta (−, spin 1). For the Ta vacancy (5−), the Ta vacancy (4−), O on Ta (5−), O on Ta (7−), O on Ta (4−), O on In (5−), O on In (4−), Sr on O (2−), Sr on O (4−), Ta on O (−), Ta on O (3−), a lower form of In on O (3−) and In on Ta (4−) there is only a rough estimate from PBEsol, by which each would pin the Fermi level later. Around the In vacancy (3−), its 6 nearest O (at first 2.14 Å away) move about 0.15 Å outwards.", "O on Sr (2+) and O on Sr (+) are left out, since each doesn't hold that charge here, and takes electrons from the valence band or from distant atoms. Whether a defect holds a charge was tested only in PBEsol or r²SCAN, so a state that is left out might be held with the Fermi level between r²SCAN's band edge and HSE06's. A hole or an electron in a wide orbital that is made of a band's own states is taken to move with that band's edge from r²SCAN to HSE06. The formation energies above include that change, which is 0.75 eV for O on Sr (−, spin 1/2).", "The remaining notes are on the crystal's structure and ground state.", "The crystal lies 7 meV per atom above another structure of this formula, a measured one (COD 1544359) in space group P2_1/c."]}, "run_times": {"this_property": ["Our DFT code, HSE06 single point with band energies (10 atoms, 4×4×4 k-mesh, bands at 3 k-points): 43 s on 16 vCPUs (AMD EPYC).", "Our DFT code, r²SCAN single point with band energies (10 atoms, 5×5×5 k-mesh, bands at 4 k-points): 7 s on 4 vCPUs (AMD EPYC).", "Our DFT code, r²SCAN DFPT Γ-point phonons, permittivity and Born charges with their ground state (10 atoms, 4×4×4 k-mesh, further k-points of its own for the field's response): 16 s on 16 vCPUs (AMD EPYC).", "pydefect, finite-size charge corrections, 211 runs: 1 to 4 s each on 4 vCPUs, summing to 9.4 min.", "Its runs, timed or not, include those on the perfect crystal, and any on an element, but not those behind its hull of competing phases."]}}